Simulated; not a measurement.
{"formula": "Ba4PdAg2", "space_group": "C2/m", "property": "Bader charges", "method": {"name": "r²SCAN, with Bader's analysis of the density", "program": "our DFT code", "known_error": "In our tests on over 100 crystals, our DFT code's and VASP's mean charges of an element differed by 0.01 e in the median, and by about 0.3 e at most, in perchlorates, where our DFT code's match a calculation with all the electrons."}, "notes": ["A Bader charge is not an oxidation state: in a salt it's usually smaller, and in an alloy it also counts how the atoms share the space.", "Our own script averages the atoms' charges, and gives any maximum of the density on a bond between two like atoms of a non-metal or metalloid to those atoms.", "Electrons between the atoms, as in an electride, count as an atom's unless the density has a maximum there."], "structure": {"cell": {"a": 17.051, "b": 4.808, "c": 7.075, "beta": 102.27}, "sites": [["Ba", "4i", 0.1532, 0, 0.8121], ["Ba", "4i", 0.4168, 0, 0.7334], ["Pd", "2a", 0, 0, 0], ["Ag", "4i", 0.2385, 0, 0.3841]], "relaxed_in": "r²SCAN", "starting_structure": "a calculated one from the Alexandria database"}, "values": {"mean_charges_e": {"Ba": 0.93, "Pd": -1.64, "Ag": -1.04}, "mean_basin_volumes_Å3": {"Ba": 40.2, "Pd": 43.7, "Ag": 39.4}}, "ground_state": {"method": "r²SCAN", "program": "our DFT code", "energy_above_hull_meV_per_atom": 30, "magnetic_order": "none"}, "run_times": {"this_property": ["Our DFT code, r²SCAN single point with Bader charges (7 atoms, 336 k-points): 14 s on 16 vCPUs (AMD EPYC)."]}}